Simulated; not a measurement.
{"formula": "Pd5Pt2Ag2", "space_group": "P-1", "property": "Bader charges", "method": {"name": "r²SCAN, with Bader's analysis of the density", "program": "our DFT code", "known_error": "In our tests on over 100 crystals, our DFT code's and VASP's mean charges of an element differed by 0.01 e in the median, and by about 0.3 e at most, in perchlorates, where our DFT code's match a calculation with all the electrons."}, "notes": ["Sites are numbered by element in the order of the structure's list, and are given only where an element's atoms differ by 0.05 e or more.", "A Bader charge is not an oxidation state: in a salt it's usually smaller, and in an alloy it also counts how the atoms share the space.", "Our own script averages the atoms' charges, and gives any maximum of the density on a bond between two like atoms of a non-metal or metalloid to those atoms.", "Electrons between the atoms, as in an electride, count as an atom's unless the density has a maximum there.", "The values leave out spin–orbit coupling."], "caution": "The crystal's structure or ground state is in some doubt; see the notes after the results.", "structure": {"cell": {"a": 4.826, "b": 4.828, "c": 7.402, "alpha": 90.02, "beta": 108.62, "gamma": 119.9}, "sites": [["Pd", "1a", 0, 0, 0], ["Pd", "2i", 0.2275, 0.4514, 0.3331], ["Pd", "2i", 0.4441, 0.8857, 0.6677], ["Pt", "2i", 0.3315, 0.6699, 0.9997], ["Ag", "2i", 0.1078, 0.2199, 0.6647]], "relaxed_in": "r²SCAN", "starting_structure": "a calculated one from the Alexandria database"}, "values": {"mean_charges_e": {"Pd": 0.0, "Pt": -0.19, "Ag": 0.18}, "charges_of_unlike_sites_e": {"Pd1": 0.06, "Pd2": -0.01, "Pd3": -0.01}, "mean_basin_volumes_Å3": {"Pd": 15.2, "Pt": 17.0, "Ag": 14.7}}, "ground_state": {"method": "r²SCAN", "program": "our DFT code", "energy_above_hull_meV_per_atom": 34, "magnetic_order": "ferromagnetic", "kind_of_order_is_decided_in_this_method": false}, "notes_on_the_results": {"notes": ["The remaining notes are on the crystal's structure and ground state.", "The magnetic order is undecided, since the lowest states are too close to rank with confidence. DFT often gives a metal weak moments that the real one lacks, so this one's may not be real.", "Spin–orbit coupling takes the ground state's largest spin moment from 0.26 to 0.08 μB."]}, "run_times": {"this_property": ["Our DFT code, r²SCAN single point with Bader charges (9 atoms, 600 k-points, spin-polarised): 88 s on 16 vCPUs (AMD EPYC)."]}}